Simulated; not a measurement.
{"formula": "MgTiIrAl", "space_group": "F-43m", "property": "point defect", "of": {"defect": "Si on Al's site"}, "method": {"name": "r²SCAN supercell at one k-point, searched from several starting structures in PBEsol, corrected for its size, and set against HSE06's band edges", "program": "VASP 6.6.1, with our DFT code for the band edges and the permittivity, and pydefect 0.10.1 for the correction"}, "notes": ["Charges from +1 to −1 were calculated, in a supercell of 52 atoms whose images lie 9.8 Å apart. There, at one mean-value k-point, away from Γ, VASP relaxed ten defect structures with PBEsol, and then, with r²SCAN, the best at each charge that the defect held. A relaxation stops, often at its first step in the second functional, once it is predicted to gain under 4 meV more in the first or 8 meV in the second, and that gain is counted. One that runs out of steps may have up to 50 meV left. The size correction (after Kumagai and Oba) uses a static permittivity of 36.", "Only the nearest neighbours are listed, so longer bonds may be left out.", "The remaining notes are on the crystal's structure and ground state.", "In an intermetallic compound, boride, carbide or silicide of a transition metal, the gap in r²SCAN can be too wide as well as too narrow."], "caution": "Some of these results are doubtful; see the notes after them.", "structure": {"cell": {"a": 6.215}, "sites": [["Mg", "4a", 0, 0, 0], ["Ti", "4c", 0.25, 0.25, 0.25], ["Ir", "4b", 0.5, 0.5, 0.5], ["Al", "4d", 0.75, 0.75, 0.75]], "relaxed_in": "r²SCAN", "starting_structure": "a calculated one from the Open Quantum Materials Database"}, "values": {"host_band_gap_eV": 1.62, "stable_charges": [1, 0], "transition_levels": [{"charges": "+1/0", "above_valence_band_eV": 1.61, "below_conduction_band_eV": 0.01, "kind": "shallow donor"}], "formation_energy_with_fermi_level_at_valence_band_top_eV": {"+1": 0.11, "0": 1.72}, "formation_energy_with_fermi_level_in_mid_gap_eV": 0.92, "growth_for_these_energies": {"favours_the_defect": "most", "chemical_potentials_from_elements_at_0_K_eV": {"Si": -1.08, "Al": -0.76}, "in_equilibrium_with": ["the phases into which the crystal would decompose, in its place", "solid Mg₂IrAl from Alexandria", "solid Mg₂IrSi from OQMD"]}}, "ground_state": {"method": "r²SCAN", "program": "our DFT code", "energy_above_hull_meV_per_atom": 7, "magnetic_order": "none"}, "notes_on_the_results": {"notes": ["Aligned by the mean electrostatic potential, HSE06's valence-band top lies 0.18 eV below r²SCAN's, and its conduction-band bottom 0.32 eV above r²SCAN's, whose gap is 1.12 eV with the supercell's settings. These values leave out spin–orbit coupling, which narrows the ground state's gap by 0.07 eV. Unless it is said below, a deep level stays put while those edges move, so its depth changes by that edge's shift.", "The level (+1/0) is shallow: no deeper state of its electron was found by a search that began in PBEsol, and a hydrogen-like model with a calculated band mass of 0.88 free-electron masses binds it by under 0.01 eV.", "At a charge of +1, it has 4 Ir at 2.64 Å, 4 Mg at 2.68 Å and 6 Ti at 3.11 Å, where Al had 4 Mg at 2.69 Å, 4 Ir at 2.69 Å and 6 Ti at 3.11 Å.", "These energies put the crystal 7 meV per atom above its competing phases of other formulas, which is within the functional's error, so it is taken as level with them, which narrows the chemical potentials' range or fixes them.", "This method can miss carriers that trap themselves on low-spin Co in its oxides, so it may miss one on Ir here, and a shallow level may in truth be deep. At a charge of −1 the extra electrons spread widely from each of the search's usual starting structures that settled in PBEsol, whose conduction band lies too low. So four distorted starting structures were relaxed again at a k-point where that band lies 0.14 eV higher. None gave a settled structure with those electrons localised in the gap. A DX centre isn't ruled out."], "on_the_method": {"known_error": "Twenty donors' levels were 0.15 eV from measured ones on average, but the seven deeper than 0.1 eV were 0.4 off and the worst 1.4; formation energies were 0.5 eV off for Schottky and Frenkel pairs, nearly all in halides, and a like calculation of neutral oxygen vacancies was 0.8 eV off."}}, "run_times": {"this_property": ["Our DFT code, r²SCAN single point (4 atoms, 6×6×6 k-mesh): 4 s on 4 vCPUs (Intel Xeon).", "Our DFT code, HSE06 single point with band energies (4 atoms, 6×6×6 k-mesh, bands at 2 k-points): 13 s on 16 vCPUs (Intel Xeon).", "Our DFT code, r²SCAN single point with band energies (4 atoms, 7×7×7 k-mesh, bands at 4 k-points): 5 s on 4 vCPUs (Intel Xeon).", "Our DFT code, r²SCAN DFPT Γ-point phonons, permittivity and Born charges with their ground state (4 atoms, 7×7×7 k-mesh, further k-points of its own for the field's response): 17 s on 4 vCPUs (Intel Xeon).", "pydefect, finite-size charge corrections, 9 runs: 2 to 3 s each on 4 vCPUs (Intel Xeon), summing to 19 s.", "Its runs, timed or not, include those on the perfect crystal, and any on an element, but not those behind its hull of competing phases."]}}